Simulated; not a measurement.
{"step": "Al(CH3CH(CH2)CH3)(acac)* → Al(CH3CH(CH2)CH3)* + acac*", "abbreviations": {"CH3CH(CH2)CH3": "isobutyl, C4H9", "acac": "acetylacetonate, C5H7O2"}, "face": "Ni₂Al₃(10-11)", "about": "Part of a network of reactions for the thermal atomic layer deposition of Ni2Al3 on itself. The slab was cut from the crystal at rev-vdW-DF2's lattice (a = 4.023, c = 4.895 Å), and is 8.5 Å thick, with its lowest 56% of atoms held and Al outermost. In rev-vdW-DF2 it had the lowest surface energy of 27 endings of 9 low-index faces that aren't polar, each in its smallest cell, at chemical potentials midway between those of the film's equilibria with its two neighbouring solids. In rev-vdW-DF2's tests of this slab with Cl, CO and an adatom, a finer k-mesh than the energies' moved an energy of adsorption by up to 0.01 eV (0.9%), a wider cell (where the site was the same) by 0.01 eV (0.9%), and more held layers by 0.04 eV (2.9%), where the percentages are of those energies' mean size.", "method": "Plane-wave PAW DFT in our DFT code. rev-vdW-DF2 made the structures and vibrations, from starts that learned potentials proposed, and r²SCAN+rVV10, optB88-vdW and RPBE are single points on those structures. optB88-vdW is close kin to rev-vdW-DF2, so their agreement shows little, and RPBE has no dispersion, so it binds large fragments too weakly. A star marks what is adsorbed. Each fragment is alone in its cell on a clean face, where a film that grows is crowded and rough. Energies are electronic, with no zero-point energy unless they say so. The slab is Al96Ni48, with its lowest 80 atoms held, in a cell of 1.93 nm² by 27.5 Å, with a dipole correction. Its k-mesh is 2×2 shifted for structures and 3×3 for energies, which are extrapolated from a Gaussian smearing of 0.2 eV. Each energy had a search for lower electronic states. rev-vdW-DF2's also tested for a magnet, and the other methods have spin only where it found one. Wavenumbers are with the slab held still, so by the reduced mass the stretch of a bond to one of its atoms is too low, by up to about half where that atom is much the lighter. Reactants and products are each at their lowest found, and apart, from runs that aren't among those timed here. Atoms count as bonded within 1.22 times the sum of their covalent radii plus 0.1 Å, and hollows of different stacking aren't told apart.", "search": "The learned potential PET-MAD began 32 scans, and refined the lowest, which it also tried at 24 other places. Another learned potential climbed from 32 copies of the lowest tops. DFT tried 4 of the lowest paths, and a lower one may exist. Moves between sites and conformers are taken to be faster than the step. One calculator jumped between all these structures, which is the likely cause of any warning on its trajectory's energy.", "known_errors": ["Against 15 barriers of small molecules on Ru, Rh, Ir and NiAl, derived from measurements (three are those of functionals that match molecular beams, one of them RPBE), the mean absolute error was 0.41 eV (46% of the mean size) in rev-vdW-DF2, 0.50 (55%) in r²SCAN+rVV10, 0.35 (39%) in optB88-vdW and 0.16 (18%) in RPBE. On average rev-vdW-DF2 put the 7 from the gas 0.56 eV (77%) too low, the 5 splittings on the surface 0.29 eV (31%) too low and the 3 recombinations 0.28 eV (22%) too high. In rev-vdW-DF2, 29 differences between them of over 0.2 eV (0.87 on average) were 58% off, and 86% had the right sign. So rev-vdW-DF2 missed our pass mark (0.2 eV and 25%, with differences under 50% off and 85% right in sign). RPBE met it. Trends between faces are barely tested. No measured case had a halogen, a precursor or a large ligand, or was on Mo or a silicide.", "In all 26 whole reactions that were checked against tabulated enthalpies (of metal halides, carbonyls and RuO₄), all four methods put the way from the gaseous precursor to the film too far uphill, by a mean 1.6 to 1.9 eV a molecule (47% to 57% of the mean size). Their spread doesn't show this error, and how it's shared among the steps is unknown.", "A random 162 steps were searched again on PET-MAD alone, about three times as hard and from another seed. In rev-vdW-DF2 its top was over 0.1 eV lower (about 14% of a typical barrier) in 24, and that much higher in 11. Only 10 of the lower ones were converged saddles that lead to the products, and those were at most 0.5 eV lower.", "As a test of the program alone, VASP made r²SCAN+rVV10 single points on the same structures for 1099 steps of smaller fragments without spin. Its barriers differed from our DFT code's by a mean 0.004 eV (0.6% of their mean size), and by at most 0.03."], "outcome": "The top is a saddle that was converged on DFT's forces, with a negative curvature along its mode. DFT relaxations from its two sides gave the structures before and after it. Those could stop at 0.05 eV/Å, so either may be a shelf and no true minimum.", "top_above_the_reactants_eV": {"r²SCAN+rVV10": 1.54, "optB88-vdW": 1.44, "RPBE": 0.82}, "reaction_energy_eV": {"rev-vdW-DF2": 0.22, "r²SCAN+rVV10": 0.2, "optB88-vdW": 0.3, "RPBE": -0.1, "range": "0.40 eV, 195% of their mean size (0.10 eV without RPBE)", "signs": "differ, but only by RPBE's"}, "rates": {"about": "By transition-state theory, at kT/h over the highest in free energy of the top and the two sides, with no tunnelling, diffusion or count of equivalent paths. Where two fragments meet, a constant is per site, and is to be multiplied by both coverages. The adsorbate's atoms vibrate harmonically on a rigid slab, with imaginary modes and those under 50 cm⁻¹ raised to that, which understates the entropy of what is loosely bound.", "°C": [200, 300, 400], "forward": {"rev-vdW-DF2_zero_point_change_to_the_top_eV": 0.02, "rev-vdW-DF2_prefactor_over_the_top_at_300_°C_per_s": "4.6e+13", "log10_rate_constant_per_s": {"rev-vdW-DF2": [-0.9, 1.7, 3.6], "r²SCAN+rVV10": [-3.0, 0.0, 2.0], "optB88-vdW": [-2.0, 0.8, 2.8], "RPBE": [4.6, 6.3, 7.4], "range": [7.6, 6.3, 5.4], "range_without_RPBE": [2.1, 1.7, 1.6]}}, "backward": {"rev-vdW-DF2_zero_point_change_to_the_top_eV": -0.01, "rev-vdW-DF2_prefactor_over_the_top_at_300_°C_per_s": "5.3e+12", "log10_rate_constant_per_s": {"rev-vdW-DF2": [0.9, 3.0, 4.5], "r²SCAN+rVV10": [-1.4, 1.1, 2.8], "optB88-vdW": [0.7, 2.8, 4.3], "RPBE": [3.0, 4.8, 6.0], "range": [4.4, 3.7, 3.2], "range_without_RPBE": [2.3, 1.9, 1.7]}}}, "in_rev-vdW-DF2": {"apart": {"Al(CH3CH(CH2)CH3)(acac)*": "C to 1 Al (×2); O to 1 Al (×2)", "Al(CH3CH(CH2)CH3)*": "Al to 4 Al", "acac*": "O to 1 Al; C to 1 Al (×2); O to 2 Al"}, "along_the_path": {"before": {"eV_against_the_top_on_the_structures_mesh": -1.18, "parting_Al1–O28_Å": 1.85, "bonded": "Al to 3 Al; O to 1 Al (×2); C to 1 Al"}, "top": {"eV_against_the_top_on_the_structures_mesh": 0.0, "parting_Al1–O28_Å": 3.26, "bonded": "Al to 2 Al; O to 1 Al; C to 1 Al (×2); O to 2 Al"}, "after": {"eV_against_the_top_on_the_structures_mesh": -0.57, "parting_Al1–O28_Å": 4.55, "bonded": "Al to 4 Al; O to 1 Al; C to 1 Al (×2); O to 2 Al"}}, "at_the_top": {"bonds_to_the_slab_Å": {"Al1–Al(s)": [2.5, 2.57], "O20–Al(s)": [1.88], "C21–Al(s)": [2.29], "C23–Al(s)": [2.15], "O28–Al(s)": [1.86, 1.99]}, "own_bonds_Å": {"Al1–C2": 1.98, "C2–C5": 1.54, "C5–C7": 1.53, "C5–C11": 1.53, "C15–C19": 1.5, "C19–O20": 1.31, "C19–C21": 1.41, "C21–C23": 1.52, "C23–C24": 1.52, "C23–O28": 1.5}, "bader_charge_e": "not given, as its basins were doubtful", "work_function_eV": {"clean": 3.88, "with_it": 3.68}, "largest_move_of_a_slab_atom_Å": 0.45, "wavenumbers_cm-1": "50i 18i 32 43 97 101 109 121 122 142 161 176 199 203 240 249 252 268 276 286 349 351 372 414 421 472 507 529 588 617 628 689 704 798 832 883 899 928 934 935 983 986 998 1002 1037 1055 1105 1135 1148 1181 1188 1302 1307 1341 1342 1345 1363 1367 1383 1401 1412 1418 1423 1432 1438 1449 1452 1454 2882 2896 2901 2911 2925 2928 2945 2968 2971 2975 2988 2992 2997 3001 3024 3040", "structure_Å": "Al1 0.00 0.00 2.14; C2 -0.09 -0.25 4.11; H3 0.91 -0.57 4.45; H4 -0.76 -1.10 4.31; C5 -0.55 1.00 4.88; H6 -1.53 1.32 4.48; C7 0.44 2.16 4.68; H8 1.44 1.88 5.07; H9 0.55 2.42 3.62; H10 0.11 3.06 5.22; C11 -0.73 0.69 6.37; H12 -1.07 1.58 6.92; H13 -1.45 -0.12 6.53; H14 0.23 0.37 6.81; C15 5.53 -2.02 3.34; H16 6.54 -1.65 3.57; H17 5.60 -3.03 2.90; H18 4.97 -2.12 4.29; C19 4.77 -1.10 2.44; O20 3.69 -1.60 1.90; C21 5.25 0.20 2.15; H22 6.15 0.48 2.71; C23 4.38 1.40 1.83; C24 4.14 2.24 3.08; H25 5.10 2.63 3.46; H26 3.67 1.64 3.87; H27 3.49 3.10 2.85; O28 3.03 0.91 1.38; Al(s) 0.44 -1.33 -0.02; Al(s) -0.31 1.49 0.16; Al(s) 3.10 -0.77 0.33; Al(s) 6.06 -0.37 0.07; Al(s) 5.19 2.44 0.13; Al(s) 2.52 1.92 -0.09"}}, "notes": ["Whatever has over nine atoms other than H is in a wider cell than the rest. Each energy is taken against its own cell's clean slab."], "run_times": ["a search for a fragment's poses with the learned potential PET-MAD (172 atoms): 1,610 s on 16 vCPUs (Intel Xeon).", "a search for a step's saddles with the learned potential PET-MAD (172 atoms): 2,384 s on 16 vCPUs (AMD EPYC).", "rev-vdW-DF2 search for a saddle and its ends in our DFT code, with the learned potential PET-MAD choosing the steps, 2 runs (172 atoms): 2,118 to 4,283 s each on 16 vCPUs (Intel Xeon).", "rev-vdW-DF2 relaxation of a slab in our DFT code (144 atoms): 128 s on 16 vCPUs (Intel Xeon).", "rev-vdW-DF2 single point on a slab in our DFT code, with a search for lower electronic states, 2 runs (144 atoms): 99 to 707 s each on 16 vCPUs (AMD EPYC, Intel Xeon).", "r²SCAN+rVV10 single point on a slab in our DFT code, with a search for lower electronic states, 2 runs (144 to 172 atoms): 380 to 441 s each on 16 vCPUs (Intel Xeon).", "optB88-vdW single point on a slab in our DFT code, with a search for lower electronic states, 2 runs (144 to 172 atoms): 102 to 359 s each on 16 vCPUs (AMD EPYC, Intel Xeon).", "RPBE single point on a slab in our DFT code, with a search for lower electronic states, 2 runs (144 to 172 atoms): 76 to 100 s each on 16 vCPUs (AMD EPYC).", "searches for saddles and their ends with a learned potential, and not DFT (172 atoms): 34 s on one shared H100.", "a run of our DFT code that needed more memory (172 atoms): 339 s on 16 vCPUs (AMD EPYC).", "rev-vdW-DF2 single point on a slab in our DFT code, with a search for lower electronic states (172 atoms): 817 s on 32 vCPUs (Intel Xeon).", "rev-vdW-DF2 force constants of an adsorbate by finite differences in our DFT code, 5 runs (172 atoms): 1,582 to 3,403 s each on 16 vCPUs (Intel Xeon)."]}